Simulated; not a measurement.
{"formula": "Ag2Zn5Al", "space_group": "Pbam", "property": "Bader charges", "method": {"name": "r²SCAN, with Bader's analysis of the density", "program": "our DFT code", "known_error": "In our tests on over 100 crystals, our DFT code's and VASP's mean charges of an element differed by 0.01 e in the median, and by about 0.3 e at most, in perchlorates, where our DFT code's match a calculation with all the electrons."}, "notes": ["A Bader charge is not an oxidation state: in a salt it's usually smaller, and in an alloy it also counts how the atoms share the space.", "Our own script averages the atoms' charges, and gives any maximum of the density on a bond between two like atoms of a non-metal or metalloid to those atoms.", "Electrons between the atoms, as in an electride, count as an atom's unless the density has a maximum there."], "structure": {"cell": {"a": 5.643, "b": 10.872, "c": 3.946}, "sites": [["Ag", "4g", 0.251, 0.375, 0], ["Zn", "2b", 0, 0, 0.5], ["Zn", "4g", 0.2493, 0.126, 0], ["Zn", "4h", -0.001, 0.7503, 0.5], ["Al", "2d", 0, 0.5, 0.5]], "relaxed_in": "r²SCAN", "starting_structure": "a calculated one from the Alexandria database"}, "values": {"mean_charges_e": {"Ag": -0.51, "Zn": 0.03, "Al": 0.87}, "mean_basin_volumes_Å3": {"Ag": 18.5, "Zn": 14.4, "Al": 12.0}}, "ground_state": {"method": "r²SCAN", "program": "our DFT code", "energy_above_hull_meV_per_atom": 63, "magnetic_order": "none"}, "run_times": {"this_property": ["Our DFT code, r²SCAN single point with Bader charges (16 atoms, 378 k-points): 21 s on 16 vCPUs (AMD EPYC)."]}}